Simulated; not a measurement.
{"formula": "BiCuF5", "space_group": "C2/c", "property": "magnetic ground state among collinear orders", "method": {"name": "r²SCAN", "program": "dft", "known_error": "On insulators without a U in our tests, it told rightly whether a magnet has a net moment or is an antiferromagnet in 124 of 135, missed measured ordered moments by 0.4 μB on average, and gave an order to 9 of 22 that really have none. Its competing phases and elements may have used one too. Put on one zero, their energies agreed within 0.13 meV per atom in nine of ten, but about one magnetic run in fifty ended in another state."}, "notes": ["The moments are spins alone, and a site's is that within a sphere whose radius is about 0.4 of its atom's shortest bond.", "A label such as F3 counts that element's sites, in the structure's order.", "The values with spin–orbit coupling rest on a further run, with no atom moved and the spins started along c. All the others leave it out."], "caution": "Some of these results are doubtful; see the notes after them.", "values": {"magnetic_order": "antiferromagnetic", "kind_of_order_is_decided_in_this_method": true, "net_moment_μB_per_formula_unit": 0.0, "site_moments_μB": {"Cu": [0.75, -0.75], "F3": [0.04, -0.04]}, "with_spin_orbit": {"sizes_of_spin_moments_μB": {"Cu": 0.74}}, "without_it_on_the_same_k_points": {"sizes_of_spin_moments_μB": {"Cu": 0.75}}, "list_of_orders": [{"order": "the ground state's order (spins opposed in all of the Cu–Cu pairs at 3.72 Å, half at 5.73 Å and none at 7.12 Å)", "energy_meV_per_magnetic_atom": -23}, {"order": "spins opposed in all of the Cu–Cu pairs at 3.72 Å, half at 5.73 Å and all at 7.12 Å", "energy_meV_per_magnetic_atom": -17.9}, {"order": "spins opposed in half of the Cu–Cu pairs at 3.72 Å, 3/4 at 5.73 Å and none at 7.12 Å", "energy_meV_per_magnetic_atom": -12.5}, {"order": "spins opposed in half of the Cu–Cu pairs at 3.72 Å, half at 5.73 Å and all at 7.12 Å", "energy_meV_per_magnetic_atom": -12.5}, {"order": "parallel spins", "energy_meV_per_magnetic_atom": 0}]}, "structure": {"cell": {"a": 8.967, "b": 7.137, "c": 7.422, "beta": 114.39}, "sites": [["Bi", "4e", 0, 0.4433, 0.25], ["Cu", "4a", 0, 0, 0], ["F", "4e", 0, 0.0879, 0.25], ["F", "8f", 0.0063, 0.321, 0.949], ["F", "8f", 0.2289, 0.0183, 0.6192]], "relaxed_in": "r²SCAN", "starting_structure": "a calculated one from the Alexandria database"}, "ground_state": {"method": "r²SCAN", "program": "dft", "energy_above_hull_meV_per_atom": 55}, "notes_on_the_results": {"notes": ["By their coarse meshes of k-points, the list's energies can be several meV off.", "Spins are opposed in all of the Cu–Cu pairs at 3.71 Å. The spins form alternating (1 0 −1) layers, 3.4 Å apart. The pairs that F bridges at over 140° are Cu–F–Cu at 3.71 Å (143°), all opposed.", "This is the lowest state found from 11 collinear starts. The list's distances and energies, per Cu, are from rougher runs with fewer k-points, on the structure relaxed from parallel spins. With the two compared states relaxed and with the full k-points, this state lies 25 meV per Cu below parallel spins. The list leaves out further states, from −11.9 up.", "Without a U, the gap in r²SCAN of a compound with moments on an open d shell can be several times too narrow."]}}